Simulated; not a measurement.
{"formula": "TlY(SeO4)2", "space_group": "P-3m1", "property": "electric field gradients and quadrupole couplings", "method": {"name": "r²SCAN", "program": "dft", "known_error": "In our tests on 74 crystals, 83 quadrupole couplings of various elements lay typically 10% from the measured ones, and within 25% four times in five, though small ones can be far off."}, "notes": ["The gradients are for atoms at rest. Vzz is the tensor's principal value of largest size. A coupling is the size of eQVzz/h, for the isotope's tabulated quadrupole moment Q (Stone, IAEA, INDC(NDS)-0833, 2021). A site's number counts its element's sites in the structure's order.", "Spin–orbit coupling is left out, which can move the gradients at and beside Tl. In our tests it moved some heavy elements' by next to nothing, and Bi's in Bi₂Se₃ by over half.", "We haven't compared a gradient at Tl with measurement, so the known error doesn't cover it.", "The remaining notes are on the crystal's structure and ground state.", "The gap in r²SCAN is typically 20 to 30% too narrow, by our tests."], "caution": "The crystal's structure or ground state is in some doubt; see the notes after the results.", "values": {"sites": {"Tl": {"Vzz_1e21_V_per_m2": -2.17, "asymmetry": 0.0}, "Y": {"Vzz_1e21_V_per_m2": -1.34, "asymmetry": 0.0}, "Se": {"Vzz_1e21_V_per_m2": -7.33, "asymmetry": 0.0}, "O1": {"Vzz_1e21_V_per_m2": 18.5, "asymmetry": 0.0, "Vzz_axis": "along c (towards a neighbouring Se)", "isotope": "17O", "quadrupole_coupling_size_MHz": 11.5, "highest_NQR_line_MHz": 3.44}, "O2": {"Vzz_1e21_V_per_m2": 16.6, "asymmetry": 0.04, "Vzz_axis": "towards a neighbouring Se", "isotope": "17O", "quadrupole_coupling_size_MHz": 10.3, "highest_NQR_line_MHz": 3.08}}}, "structure": {"cell": {"a": 5.672, "c": 7.917}, "sites": [["Tl", "1a", 0, 0, 0], ["Y", "1b", 0, 0, 0.5], ["Se", "2d", "1/3", "2/3", 0.2494], ["O", "2d", "1/3", "2/3", 0.0459], ["O", "6i", 0.1769, 0.8231, 0.3245]], "relaxed_in": "r²SCAN", "starting_structure": "a calculated one, made by putting other elements into a structure from the Materials Project or the Crystallography Open Database and relaxing it with the learned potential PET-OMat"}, "ground_state": {"method": "r²SCAN", "program": "dft", "energy_above_hull_meV_per_atom": 10, "magnetic_order": "none"}, "notes_on_the_results": {"notes": ["By Löwdin's projections, O1's p orbital along the axis of Vzz holds 1.34 electrons, and the two across it 1.78 each on average; O2's p orbital along the axis of Vzz holds 1.39 electrons, and the two across it 1.81 each on average. These counts move charge from anions to cations, so they compare only between sites with like neighbours, and to about 0.03 electron. In our tests such counts followed large changes of a gradient, but not always those of about 10%.", "The remaining notes are on the crystal's structure and ground state.", "The crystal lies 10 meV per atom above another structure of this formula, one from Alexandria in space group C2/m."]}, "run_times": {"this_property": ["r²SCAN single point with electric field gradients (12 atoms, 240 k-points): 14 s on 4 vCPUs (Intel Xeon).", "r²SCAN single point (12 atoms, 240 k-points): 8 s on 4 vCPUs (AMD EPYC).", "Together these used 88 vCPU-seconds."]}}